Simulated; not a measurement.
{"step": "SiI3CH3* → SiI2CH3* + I*", "face": "C49-TiSi₂(021)", "about": "Part of a network of reactions for the thermal atomic layer deposition of TiSi2 on itself. The slab was cut from the crystal at rev-vdW-DF2's lattice (a = 3.537, b = 13.585, c = 3.572 Å), and is 8.6 Å thick, with its lowest 56% of atoms held and Si outermost. In rev-vdW-DF2 it had the lowest surface energy, by only 0.1%, of 34 endings of 9 low-index faces that aren't polar, each in its smallest cell, at chemical potentials midway between those of the film's equilibria with its two neighbouring solids. In rev-vdW-DF2's tests of this slab with Cl, CO and an adatom, a finer k-mesh than the energies' moved an energy of adsorption by up to 0.010 eV (0.7%), a wider cell (where the site was the same) by 0.01 eV (0.8%), and more held layers by 0.04 eV (3.3%), where the percentages are of those energies' mean size. By rev-vdW-DF2's static energies this ending would take up more Si even at the film's Si-poor limit, so a lone fragment here binds to a face that would probably be partly covered. The solid TiSi2 of a cycle's reactions is the usual form, against which this one's static energy is -0.015 eV an atom in rev-vdW-DF2. The film is taken to be this form of the crystal, though it may grow in another, or be amorphous.", "method": "Plane-wave PAW DFT in our DFT code. rev-vdW-DF2 made the structures and vibrations, from starts that learned potentials proposed, and r²SCAN+rVV10, optB88-vdW and RPBE are single points on those structures. optB88-vdW is close kin to rev-vdW-DF2, so their agreement shows little, and RPBE has no dispersion, so it binds large fragments too weakly. A star marks what is adsorbed. Each fragment is alone in its cell on a clean face, where a film that grows is crowded and rough. Energies are electronic, with no zero-point energy unless they say so. The slab is Ti30Si60, with its lowest 50 atoms held, in a cell of 1.36 nm² by 27.5 Å, with a dipole correction. Its k-mesh is 2×2 shifted for structures and 3×3 for energies, which are extrapolated from a Gaussian smearing of 0.2 eV. Each energy had a search for lower electronic states. rev-vdW-DF2's also tested for a magnet, and the other methods have spin only where it found one. Wavenumbers are with the slab held still, so by the reduced mass the stretch of a bond to one of its atoms is too low, by up to about half where that atom is much the lighter. Reactants and products are each at their lowest found, and apart, from runs that aren't among those timed here. For a metal complex that any cycle doses, a whole silane, H2, O2, O3 and N2O, that is only among the forms in which it lands from the gas. Free molecules and solids were relaxed in rev-vdW-DF2 too, in cells and meshes of their own, and each method has one cutoff for them and the slab. Atoms count as bonded within 1.22 times the sum of their covalent radii plus 0.1 Å, and hollows of different stacking aren't told apart.", "search": "The learned potential PET-MAD began 18 scans and 40 guesses with the bonds half made, and refined the lowest, which it also tried at 24 other places. Another learned potential climbed from 32 copies of the lowest tops. DFT tried 3 of the lowest paths, and a lower one may exist. Moves between sites and conformers are taken to be faster than the step. One calculator jumped between all these structures, which is the likely cause of any warning on its trajectory's energy.", "known_errors": ["Against 15 barriers of small molecules on Ru, Rh, Ir and NiAl, derived from measurements (three are those of functionals that match molecular beams, one of them RPBE), the mean absolute error was 0.41 eV (46% of the mean size) in rev-vdW-DF2, 0.50 (55%) in r²SCAN+rVV10, 0.35 (39%) in optB88-vdW and 0.16 (18%) in RPBE. On average rev-vdW-DF2 put the 7 from the gas 0.56 eV (77%) too low, the 5 splittings on the surface 0.29 eV (31%) too low and the 3 recombinations 0.28 eV (22%) too high. In rev-vdW-DF2, 29 differences between them of over 0.2 eV (0.87 on average) were 58% off, and 86% had the right sign. So rev-vdW-DF2 missed our pass mark (0.2 eV and 25%, with differences under 50% off and 85% right in sign). RPBE met it. Trends between faces are barely tested. No measured case had a halogen, a precursor or a large ligand, or was on Mo or a silicide.", "A random 162 steps were searched again on PET-MAD alone, about three times as hard and from another seed. In rev-vdW-DF2 its top was over 0.1 eV lower (about 14% of a typical barrier) in 24, and that much higher in 11. Only 10 of the lower ones were converged saddles that lead to the products, and those were at most 0.5 eV lower.", "As a test of the program alone, VASP made r²SCAN+rVV10 single points on the same structures for 1099 steps of smaller fragments without spin. Its barriers differed from our DFT code's by a mean 0.004 eV (0.6% of their mean size), and by at most 0.03."], "outcome": "The top is a saddle that was converged on DFT's forces, with a negative curvature along its mode. DFT relaxations from its two sides gave the structures before and after it. Those could stop at 0.05 eV/Å, so either may be a shelf and no true minimum.", "top_above_the_reactants_eV": {"rev-vdW-DF2": 0.04, "r²SCAN+rVV10": 0.1, "optB88-vdW": 0.05, "RPBE": 0.29, "range": "0.25 eV, 208% of their mean size (0.06 eV without RPBE)"}, "top_above_the_free_molecule_eV": {"rev-vdW-DF2": -0.55, "r²SCAN+rVV10": -0.42, "optB88-vdW": -0.61, "RPBE": 0.66, "range": "1.27 eV, 227% of their mean size (0.19 eV without RPBE)", "signs": "differ, but only by RPBE's"}, "reaction_energy_eV": {"rev-vdW-DF2": -1.45, "r²SCAN+rVV10": -1.63, "optB88-vdW": -1.41, "RPBE": -1.05, "range": "0.58 eV, 42% of their mean size (0.22 eV without RPBE)", "signs": "agree"}, "rates": {"about": "By transition-state theory, at kT/h over the highest in free energy of the top and the two sides, with no tunnelling, diffusion or count of equivalent paths. Where two fragments meet, a constant is per site, and is to be multiplied by both coverages. The adsorbate's atoms vibrate harmonically on a rigid slab, with imaginary modes and those under 50 cm⁻¹ raised to that, which understates the entropy of what is loosely bound.", "°C": [200, 300, 400], "forward": {"rev-vdW-DF2_zero_point_change_to_the_top_eV": -0.01, "rev-vdW-DF2_prefactor_over_the_top_at_300_°C_per_s": "2.7e+12", "log10_rate_constant_per_s": {"rev-vdW-DF2": [12.1, 12.2, 12.2], "r²SCAN+rVV10": [11.4, 11.6, 11.7], "optB88-vdW": [12.0, 12.1, 12.1], "RPBE": [9.4, 10.0, 10.3], "range": [2.7, 2.2, 1.9], "range_without_RPBE": [0.7, 0.6, 0.5]}}, "backward": {"rev-vdW-DF2_zero_point_change_to_the_top_eV": -0.01, "rev-vdW-DF2_prefactor_over_the_top_at_300_°C_per_s": "3.7e+12", "log10_rate_constant_per_s": {"rev-vdW-DF2": [-3.2, -0.4, 1.5], "r²SCAN+rVV10": [-5.8, -2.6, -0.3], "optB88-vdW": [-2.9, -0.2, 1.8], "RPBE": [-1.7, 0.8, 2.6], "range": [4.1, 3.4, 2.9], "range_without_RPBE": [2.9, 2.4, 2.1]}}, "from_the_gas": {"about": "Of an ideal gas that is trapped at every collision, and then either leaves or takes this step, on 15 sites a nm².", "collisions_per_site_and_s_at_10_Pa": [3900.0, 3600.0, 3300.0], "log10_chance_per_collision": {"rev-vdW-DF2": [-0.1, -0.5, -1.0], "r²SCAN+rVV10": [-1.0, -1.5, -1.9], "optB88-vdW": [0.0, -0.2, -0.6], "RPBE": [-12.5, -11.1, -10.0], "range": [12.5, 10.9, 9.4], "range_without_RPBE": [1.0, 1.3, 1.3]}}}, "in_rev-vdW-DF2": {"apart": {"SiI3CH3*": "I to 1 Si and 1 Ti", "SiI2CH3*": "Si to 1 Si", "I*": "I to 1 Si and 1 Ti"}, "along_the_path": {"before": {"eV_against_the_top_on_the_structures_mesh": -0.11, "parting_Si5–I6_Å": 2.59, "bonded": "I to 1 Si and 1 Ti"}, "top": {"eV_against_the_top_on_the_structures_mesh": 0.0, "parting_Si5–I6_Å": 2.75, "bonded": "I to 1 Si and 1 Ti"}, "after": {"eV_against_the_top_on_the_structures_mesh": -1.21, "parting_Si5–I6_Å": 4.28, "bonded": "Si to 1 Si; I to 1 Si and 1 Ti"}}, "at_the_top": {"bonds_to_the_slab_Å": {"I6–Si(s)": [2.86], "I6–Ti(s)": [2.87]}, "own_bonds_Å": {"C1–H2": 1.1, "C1–H3": 1.1, "C1–H4": 1.1, "C1–Si5": 1.89, "Si5–I6": 2.75, "Si5–I7": 2.52, "Si5–I8": 2.5}, "bader_charge_e": -0.26, "bader_charges_e": {"C1": -0.7, "H2": 0.04, "H3": 0.03, "H4": 0.03, "Si5": 1.51, "I6": -0.29, "I7": -0.42, "I8": -0.44}, "work_function_eV": {"clean": 4.95, "with_it": 4.63}, "d_band_centre_of_the_bonded_atoms_when_clean_eV": 1.01, "largest_move_of_a_slab_atom_Å": 0.23, "wavenumbers_cm-1": "43i 7 24 32 38 45 65 68 91 126 154 176 195 294 338 661 754 772 1220 1393 1397 2943 3027 3034", "structure_Å": "C1 0.00 0.00 5.00; H2 0.38 0.70 5.75; H3 0.58 -0.93 5.05; H4 -1.05 -0.22 5.23; Si5 0.12 0.75 3.28; I6 -0.76 -1.38 1.76; I7 2.57 1.19 2.91; I8 -1.13 2.91 3.44; Ti(s) 0.06 -0.91 -0.95; Si(s) -1.71 -3.01 -0.38"}}, "notes": ["SiI3CH3* is taken as it lands from the gas, with no full bond from its Si to the slab. A form with one may be much lower, and may be the one in which it lands on another face.", "In RPBE the reactant lies above the free molecule at this structure, so that method's rates here mean little."], "run_times": ["a search for a fragment's poses with the learned potential PET-MAD (98 atoms): 393 s on 16 vCPUs (AMD EPYC).", "a search for a step's saddles with the learned potential PET-MAD (98 atoms): 1,381 s on 16 vCPUs (Intel Xeon).", "rev-vdW-DF2 search for a saddle and its ends in our DFT code, with the learned potential PET-MAD choosing the steps (98 atoms): 1,839 s on 16 vCPUs (Intel Xeon).", "rev-vdW-DF2 relaxation of a slab in our DFT code (90 atoms): 52 s on 16 vCPUs (Intel Xeon).", "rev-vdW-DF2 single point on a slab in our DFT code, with a search for lower electronic states, 3 runs (90 to 98 atoms): 22 to 409 s each on 16 vCPUs (AMD EPYC).", "r²SCAN+rVV10 single point on a slab in our DFT code, with a search for lower electronic states, 2 runs (90 to 98 atoms): 124 to 153 s each on 16 vCPUs (AMD EPYC).", "optB88-vdW single point on a slab in our DFT code, with a search for lower electronic states, 2 runs (90 to 98 atoms): 62 to 68 s each on 16 vCPUs (Intel Xeon).", "RPBE single point on a slab in our DFT code, with a search for lower electronic states, 2 runs (90 to 98 atoms): 38 to 190 s each on 16 vCPUs (AMD EPYC, Intel Xeon).", "searches for saddles and their ends with a learned potential, and not DFT (98 atoms): 7 s on one shared H100.", "rev-vdW-DF2 force constants of an adsorbate by finite differences in our DFT code, 2 runs (98 atoms): 579 to 1,095 s each on 16 vCPUs (AMD EPYC, Intel Xeon)."]}